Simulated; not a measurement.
{"material": "amorphous Sr₀.₅Ti₀.₅O₀.₉₁N₀.₃₉ on GaN", "family": "amorphous insulators on GaN and silicon carbide", "design": {"channel": "GaN", "host": "Ti", "guest": "Sr", "share": 0.5, "nitrogen": 0.3}, "what": "one periodic stack of amorphous Sr₀.₅Ti₀.₅O₀.₉₁N₀.₃₉ and GaN(0001), with two interfaces", "formula": "Ga120Sr25Ti25H18N142O51", "method": "Quenched from the melt with the learned potential PET-MAD, and partly relaxed in r²SCAN with the channel's inner planes held. The barriers use this stack's line-up, HSE06 edges for the channel, and dielectric-dependent PBE0 edges for the vibrating glass. The channel is two mirrored halves, whose backs are capped with hydrogen and face each other across a gap.", "check_against_measurements": {"summary": "Barriers for holes were compared with 18 photoemission values from three groups, mostly of simple oxides on GaN. A change of insulator within one group's values was 0.63 eV off, against 1.03 eV for predicting no change, but among the metal oxides alone it was hardly better than predicting no change. Barriers for electrons failed the same check (1.6 eV off, no better than no change), and oxynitrides, the interface's own dipole and the other properties are unchecked.", "properties": {"barrier for holes": {"bar": "missed, with an error in a change of 0.63 eV, where 0.5 was allowed and predicting no change gives 1.03", "least_change_taken_as_resolved": "0.65 eV"}}, "failed": {"barrier for electrons": "an error in a change of 1.63 eV, against a bar of 0.50 and 1.60 for predicting no change"}}, "known_limit": "Against 12 measured cases on GaN and SiC, ten of this method's conduction edges were within about 0.8 eV, as often high as low. MgO's was about 3 eV too low, and that of an oxide of Al and Ti 1.5 eV too high. So a change in the barrier for electrons between insulators was no better than predicting none.", "caveats": ["By our own rule, a cell is partly crystallised if its cations' strongest Bragg peak is over half a perfect crystal's. Glassy ones have 0.15 to 0.4 of it, and some lie between.", "The hybrid's gaps of these glasses can miss those of real films by about 2 eV either way. Silica's is 9.9 eV against a measured 8.9 (Afanas'ev and Stesmans, 2000), and MgO's barriers on GaN are 2.3 eV for holes and 0.1 for electrons, against a measured 1.2 and 2.8 (Supardan and colleagues, 2019)."], "against_photoemission": "This very pair wasn't compared. In the check's TiO₂ on GaN, the insulator's conduction edge over the channel's valence edge is 0.53 eV above one group's measured value, and the barrier for holes is 0.34 eV above one group's measured value. Nitrogen moves the valence edge, and this design may miss by another amount.", "quench_ps": 13.8, "partly_crystallised": false, "strongest_bragg_peak_of_the_cations": 0.18, "barriers_ev": {"electrons": 1.526, "holes": -0.533}, "r2scan_gap_at_one_k_point_ev": 0.664, "largest_force_left_ev_angstrom": 0.465, "structure_from_learned_potential": {"lattice_angstrom": [[9.567, 5.524, 0.0], [-9.567, 5.524, 0.0], [0.0, 0.0, 48.434]], "sites_fractional": [["Ga", 0.993, 0.5014, 0.5826], ["Ga", 0.1659, 0.8283, 0.5804], ["Ga", 0.0037, 0.0001, 0.5793], ["Ga", 0.1597, 0.3273, 0.5801], ["Ga", 0.3283, 0.665, 0.579], ["Ga", 0.3291, 0.1662, 0.5773], ["Ga", 0.4983, 0.4967, 0.5675], ["Ga", 0.6643, 0.8374, 0.5819], ["Ga", 0.4982, 0.0019, 0.5793], ["Ga", 0.6693, 0.3409, 0.5801], ["Ga", 0.8339, 0.6717, 0.5755], ["Ga", 0.8342, 0.1667, 0.5801], ["N", 0.1613, 0.6598, 0.5657], ["N", 0.3314, 0.9996, 0.5664], ["N", 0.1642, 0.1671, 0.5646], ["N", 0.3287, 0.4952, 0.566], ["N", 0.4962, 0.8327, 0.5666], ["N", 0.5008, 0.3303, 0.5645], ["N", 0.6629, 0.6704, 0.5653], ["N", 0.8337, 0.9985, 0.5669], ["N", 0.6679, 0.1717, 0.567], ["N", 0.8324, 0.5026, 0.5654], ["N", 0.0035, 0.8352, 0.5653], ["N", 0.9974, 0.3364, 0.5674], ["Ga", 0.1648, 0.6654, 0.526], ["Ga", 0.3328, 0.9987, 0.5259], ["Ga", 0.1657, 0.1667, 0.5251], ["Ga", 0.3287, 0.4993, 0.5246], ["Ga", 0.4997, 0.8333, 0.5261], ["Ga", 0.5006, 0.3295, 0.5239], ["Ga", 0.6692, 0.6708, 0.5242], ["Ga", 0.8338, 0.0002, 0.5263], ["Ga", 0.6673, 0.1673, 0.5262], ["Ga", 0.8342, 0.4995, 0.5255], ["Ga", 0.0023, 0.835, 0.5253], ["Ga", 0.9991, 0.3343, 0.5266], ["N", 0.0, 0.5, 0.5125], ["N", 0.1667, 0.8333, 0.5125], ["N", 0.0, 0.0, 0.5125], ["N", 0.1667, 0.3333, 0.5125], ["N", 0.3333, 0.6667, 0.5125], ["N", 0.3333, 0.1667, 0.5125], ["N", 0.5, 0.5, 0.5125], ["N", 0.6667, 0.8333, 0.5125], ["N", 0.5, 0.0, 0.5125], ["N", 0.6667, 0.3333, 0.5125], ["N", 0.8333, 0.6667, 0.5125], ["N", 0.8333, 0.1667, 0.5125], ["Ga", 0.0, 0.5, 0.472], ["Ga", 0.1667, 0.8333, 0.472], ["Ga", 0.0, 0.0, 0.472], ["Ga", 0.1667, 0.3333, 0.472], ["Ga", 0.3333, 0.6667, 0.472], ["Ga", 0.3333, 0.1667, 0.472], ["Ga", 0.5, 0.5, 0.472], ["Ga", 0.6667, 0.8333, 0.472], ["Ga", 0.5, 0.0, 0.472], ["Ga", 0.6667, 0.3333, 0.472], ["Ga", 0.8333, 0.6667, 0.472], ["Ga", 0.8333, 0.1667, 0.472], ["N", 0.1667, 0.6667, 0.4588], ["N", 0.3333, 1.0, 0.4588], ["N", 0.1667, 0.1667, 0.4588], ["N", 0.3333, 0.5, 0.4588], ["N", 0.5, 0.8333, 0.4588], ["N", 0.5, 0.3333, 0.4588], ["N", 0.6667, 0.6667, 0.4588], ["N", 0.8333, 1.0, 0.4588], ["N", 0.6667, 0.1667, 0.4588], ["N", 0.8333, 0.5, 0.4588], ["N", 0.0, 0.8333, 0.4588], ["N", 1.0, 0.3333, 0.4588], ["Ga", 0.1667, 0.6667, 0.4184], ["Ga", 0.3333, 1.0, 0.4184], ["Ga", 0.1667, 0.1667, 0.4184], ["Ga", 0.3333, 0.5, 0.4184], ["Ga", 0.5, 0.8333, 0.4184], ["Ga", 0.5, 0.3333, 0.4184], ["Ga", 0.6667, 0.6667, 0.4184], ["Ga", 0.8333, 1.0, 0.4184], ["Ga", 0.6667, 0.1667, 0.4184], ["Ga", 0.8333, 0.5, 0.4184], ["Ga", 0.0, 0.8333, 0.4184], ["Ga", 1.0, 0.3333, 0.4184], ["N", 0.0, 0.5, 0.4052], ["N", 0.1667, 0.8333, 0.4052], ["N", 0.0, 0.0, 0.4052], ["N", 0.1667, 0.3333, 0.4052], ["N", 0.3333, 0.6667, 0.4052], ["N", 0.3333, 0.1667, 0.4052], ["N", 0.5, 0.5, 0.4052], ["N", 0.6667, 0.8333, 0.4052], ["N", 0.5, 0.0, 0.4052], ["N", 0.6667, 0.3333, 0.4052], ["N", 0.8333, 0.6667, 0.4052], ["N", 0.8333, 0.1667, 0.4052], ["Ga", 0.0, 0.5, 0.3648], ["Ga", 0.1667, 0.8333, 0.3648], ["Ga", 0.0, 0.0, 0.3648], ["Ga", 0.1667, 0.3333, 0.3648], ["Ga", 0.3333, 0.6667, 0.3648], ["Ga", 0.3333, 0.1667, 0.3648], ["Ga", 0.5, 0.5, 0.3648], ["Ga", 0.6667, 0.8333, 0.3648], ["Ga", 0.5, 0.0, 0.3648], ["Ga", 0.6667, 0.3333, 0.3648], ["Ga", 0.8333, 0.6667, 0.3648], ["Ga", 0.8333, 0.1667, 0.3648], ["N", 0.1667, 0.6667, 0.3516], ["N", 0.3333, 1.0, 0.3516], ["N", 0.1667, 0.1667, 0.3516], ["N", 0.3333, 0.5, 0.3516], ["N", 0.5, 0.8333, 0.3516], ["N", 0.5, 0.3333, 0.3516], ["N", 0.6667, 0.6667, 0.3516], ["N", 0.8333, 1.0, 0.3516], ["N", 0.6667, 0.1667, 0.3516], ["N", 0.8333, 0.5, 0.3516], ["N", 0.0, 0.8333, 0.3516], ["N", 1.0, 0.3333, 0.3516], ["H", 0.3333, 1.0, 0.3305], ["H", 0.1667, 0.1667, 0.3305], ["H", 0.3333, 0.5, 0.3305], ["H", 0.5, 0.8333, 0.3305], ["H", 0.6667, 0.6667, 0.3305], ["H", 0.6667, 0.1667, 0.3305], ["H", 0.8333, 0.5, 0.3305], ["H", 0.0, 0.8333, 0.3305], ["H", 1.0, 0.3333, 0.3305], ["Ga", 0.998, 0.5075, 0.9999], ["Ga", 0.1665, 0.8316, 0.9991], ["Ga", 0.0006, 0.9984, 0.9984], ["Ga", 0.1687, 0.3324, 0.0116], ["Ga", 0.3255, 0.6641, 0.9972], ["Ga", 0.3319, 0.1657, 1.0], ["Ga", 0.4942, 0.4946, 0.9981], ["Ga", 0.6658, 0.8322, 0.0019], ["Ga", 0.5006, 0.9973, 0.0015], ["Ga", 0.6605, 0.3299, 0.9996], ["Ga", 0.8312, 0.6671, 0.9986], ["Ga", 0.8329, 0.1652, 0.9997], ["N", 0.1661, 0.6677, 0.0137], ["N", 0.3328, 0.9991, 0.0128], ["N", 0.1645, 0.1622, 0.0142], ["N", 0.3333, 0.5038, 0.0136], ["N", 0.4943, 0.8264, 0.0127], ["N", 0.4957, 0.3309, 0.0138], ["N", 0.6625, 0.6618, 0.0125], ["N", 0.8361, 0.0012, 0.0136], ["N", 0.6684, 0.1662, 0.0138], ["N", 0.8278, 0.4989, 0.0127], ["N", 0.9991, 0.833, 0.0128], ["N", 0.9997, 0.3351, 0.0129], ["Ga", 0.1673, 0.6672, 0.0535], ["Ga", 0.333, 0.9994, 0.0534], ["Ga", 0.1663, 0.1623, 0.0551], ["Ga", 0.3378, 0.505, 0.0545], ["Ga", 0.4988, 0.832, 0.0534], ["Ga", 0.4998, 0.3333, 0.0535], ["Ga", 0.6668, 0.6655, 0.0531], ["Ga", 0.8344, 0.0005, 0.0536], ["Ga", 0.6668, 0.167, 0.0538], ["Ga", 0.8321, 0.5002, 0.0532], ["Ga", 0.9998, 0.8327, 0.0531], ["Ga", 0.9963, 0.3337, 0.0545], ["N", 0.0, 0.5, 0.0668], ["N", 0.1667, 0.8333, 0.0668], ["N", 0.0, 0.0, 0.0668], ["N", 0.1667, 0.3333, 0.0668], ["N", 0.3333, 0.6667, 0.0668], ["N", 0.3333, 0.1667, 0.0668], ["N", 0.5, 0.5, 0.0668], ["N", 0.6667, 0.8333, 0.0668], ["N", 0.5, 0.0, 0.0668], ["N", 0.6667, 0.3333, 0.0668], ["N", 0.8333, 0.6667, 0.0668], ["N", 0.8333, 0.1667, 0.0668], ["Ga", 0.0, 0.5, 0.1072], ["Ga", 0.1667, 0.8333, 0.1072], ["Ga", 0.0, 0.0, 0.1072], ["Ga", 0.1667, 0.3333, 0.1072], ["Ga", 0.3333, 0.6667, 0.1072], ["Ga", 0.3333, 0.1667, 0.1072], ["Ga", 0.5, 0.5, 0.1072], ["Ga", 0.6667, 0.8333, 0.1072], ["Ga", 0.5, 0.0, 0.1072], ["Ga", 0.6667, 0.3333, 0.1072], ["Ga", 0.8333, 0.6667, 0.1072], ["Ga", 0.8333, 0.1667, 0.1072], ["N", 0.1667, 0.6667, 0.1205], ["N", 0.3333, 1.0, 0.1205], ["N", 0.1667, 0.1667, 0.1205], ["N", 0.3333, 0.5, 0.1205], ["N", 0.5, 0.8333, 0.1205], ["N", 0.5, 0.3333, 0.1205], ["N", 0.6667, 0.6667, 0.1205], ["N", 0.8333, 1.0, 0.1205], ["N", 0.6667, 0.1667, 0.1205], ["N", 0.8333, 0.5, 0.1205], ["N", 0.0, 0.8333, 0.1205], ["N", 1.0, 0.3333, 0.1205], ["Ga", 0.1667, 0.6667, 0.1609], ["Ga", 0.3333, 1.0, 0.1609], ["Ga", 0.1667, 0.1667, 0.1609], ["Ga", 0.3333, 0.5, 0.1609], ["Ga", 0.5, 0.8333, 0.1609], ["Ga", 0.5, 0.3333, 0.1609], ["Ga", 0.6667, 0.6667, 0.1609], ["Ga", 0.8333, 1.0, 0.1609], ["Ga", 0.6667, 0.1667, 0.1609], ["Ga", 0.8333, 0.5, 0.1609], ["Ga", 0.0, 0.8333, 0.1609], ["Ga", 1.0, 0.3333, 0.1609], ["N", 0.0, 0.5, 0.1741], ["N", 0.1667, 0.8333, 0.1741], ["N", 0.0, 0.0, 0.1741], ["N", 0.1667, 0.3333, 0.1741], ["N", 0.3333, 0.6667, 0.1741], ["N", 0.3333, 0.1667, 0.1741], ["N", 0.5, 0.5, 0.1741], ["N", 0.6667, 0.8333, 0.1741], ["N", 0.5, 0.0, 0.1741], ["N", 0.6667, 0.3333, 0.1741], ["N", 0.8333, 0.6667, 0.1741], ["N", 0.8333, 0.1667, 0.1741], ["Ga", 0.0, 0.5, 0.2145], ["Ga", 0.1667, 0.8333, 0.2145], ["Ga", 0.0, 0.0, 0.2145], ["Ga", 0.1667, 0.3333, 0.2145], ["Ga", 0.3333, 0.6667, 0.2145], ["Ga", 0.3333, 0.1667, 0.2145], ["Ga", 0.5, 0.5, 0.2145], ["Ga", 0.6667, 0.8333, 0.2145], ["Ga", 0.5, 0.0, 0.2145], ["Ga", 0.6667, 0.3333, 0.2145], ["Ga", 0.8333, 0.6667, 0.2145], ["Ga", 0.8333, 0.1667, 0.2145], ["N", 0.1667, 0.6667, 0.2277], ["N", 0.3333, 1.0, 0.2277], ["N", 0.1667, 0.1667, 0.2277], ["N", 0.3333, 0.5, 0.2277], ["N", 0.5, 0.8333, 0.2277], ["N", 0.5, 0.3333, 0.2277], ["N", 0.6667, 0.6667, 0.2277], ["N", 0.8333, 1.0, 0.2277], ["N", 0.6667, 0.1667, 0.2277], ["N", 0.8333, 0.5, 0.2277], ["N", 0.0, 0.8333, 0.2277], ["N", 1.0, 0.3333, 0.2277], ["H", 0.3333, 1.0, 0.2488], ["H", 0.1667, 0.1667, 0.2488], ["H", 0.3333, 0.5, 0.2488], ["H", 0.5, 0.8333, 0.2488], ["H", 0.6667, 0.6667, 0.2488], ["H", 0.6667, 0.1667, 0.2488], ["H", 0.8333, 0.5, 0.2488], ["H", 0.0, 0.8333, 0.2488], ["H", 1.0, 0.3333, 0.2488], ["Sr", 0.5548, 0.8958, 0.8873], ["Sr", 0.6539, 0.658, 0.8508], ["O", 0.0711, 0.8287, 0.781], ["O", 0.3241, 0.3229, 0.6603], ["O", 0.5043, 0.6641, 0.8876], ["N", 0.6535, 0.8419, 0.6209], ["N", 0.7764, 0.0555, 0.7919], ["N", 0.4035, 0.8071, 0.7186], ["Ti", 0.3655, 0.3463, 0.8139], ["N", 0.5724, 0.106, 0.8319], ["Sr", 0.0549, 0.3175, 0.8063], ["Ti", 0.6648, 0.1575, 0.9481], ["N", 0.9051, 0.5979, 0.7407], ["O", 0.2877, 0.6374, 0.9592], ["O", 0.5334, 0.1579, 0.6946], ["O", 0.8284, 0.1488, 0.6187], ["O", 0.1907, 0.7621, 0.8257], ["O", 0.2983, 0.7923, 0.9077], ["O", 0.6709, 0.3929, 0.6174], ["Ti", 0.2634, 0.4227, 0.6802], ["O", 0.526, 0.0266, 0.6173], ["Sr", 0.9205, 0.3451, 0.8714], ["O", 0.7812, 0.9395, 0.9122], ["O", 0.9648, 0.278, 0.7594], ["O", 0.0272, 0.1417, 0.6637], ["O", 0.128, 0.2822, 0.6173], ["Ti", 0.6538, 0.9949, 0.6352], ["O", 0.6918, 0.8521, 0.9643], ["O", 0.0968, 0.4996, 0.9128], ["Ti", 0.1744, 0.6653, 0.9332], ["Sr", 0.5286, 0.2891, 0.8747], ["O", 0.2273, 0.3413, 0.7136], ["O", 0.7217, 0.0298, 0.7294], ["N", 0.7947, 0.3085, 0.7269], ["O", 0.3117, 0.1633, 0.9618], ["O", 0.8441, 0.6838, 0.9597], ["Sr", 0.2843, 0.4511, 0.886], ["N", 0.1604, 0.8201, 0.96], ["Ti", 0.9583, 0.4528, 0.7497], ["Ti", 0.4883, 0.3384, 0.9423], ["N", 0.9229, 0.8168, 0.8488], ["O", 0.1176, 0.9663, 0.9113], ["O", 0.9713, 0.7121, 0.6618], ["O", 0.0118, 0.6952, 0.9161], ["Ti", 0.7282, 0.8532, 0.7285], ["N", 0.507, 0.3106, 0.8022], ["N", 0.9692, 0.5101, 0.6226], ["Sr", 0.5044, 0.5692, 0.6319], ["N", 0.8223, 0.2197, 0.673], ["O", 0.6092, 0.451, 0.914], ["N", 0.7517, 0.408, 0.8469], ["Sr", 0.1127, 0.7988, 0.8726], ["N", 0.0094, 0.0055, 0.9581], ["Ti", 0.1646, 0.6047, 0.6368], ["Ti", 0.8356, 0.998, 0.9469], ["O", 0.0462, 0.0018, 0.6166], ["Ti", 0.968, 0.2581, 0.6481], ["Sr", 0.3357, 0.5725, 0.7462], ["Sr", 0.8651, 0.8662, 0.6512], ["O", 0.0026, 0.5104, 0.9626], ["O", 0.0995, 0.5256, 0.7252], ["Sr", 0.9818, 0.1742, 0.7168], ["O", 0.1024, 0.2208, 0.9139], ["O", 0.3089, 0.6134, 0.6162], ["O", 0.0761, 0.5441, 0.7843], ["Sr", 0.6433, 0.4082, 0.7543], ["Ti", 0.7593, 0.1642, 0.7653], ["N", 0.4362, 0.602, 0.6815], ["Ti", 0.1752, 0.1276, 0.9307], ["Ti", 0.4263, 0.9379, 0.7464], ["N", 0.4591, 0.4642, 0.9603], ["O", 0.5217, 0.9998, 0.9634], ["Ti", 0.9008, 0.7436, 0.7591], ["O", 0.3545, 0.2196, 0.9126], ["N", 0.1161, 0.4405, 0.6624], ["Sr", 0.8281, 0.4822, 0.9308], ["Sr", 0.3466, 0.6534, 0.8264], ["O", 0.8514, 0.1234, 0.8487], ["Ti", 0.6608, 0.291, 0.8172], ["Sr", 0.9478, 0.9545, 0.804], ["Sr", 0.9577, 0.0171, 0.8764], ["O", 0.7349, 0.802, 0.6933], ["O", 0.6863, 0.5595, 0.6632], ["Sr", 0.9248, 0.4759, 0.6875], ["O", 0.4222, 0.4172, 0.8491], ["N", 0.9003, 0.9004, 0.7422], ["Sr", 0.0963, 0.3675, 0.9514], ["O", 0.5332, 0.4266, 0.7119], ["O", 0.1975, 0.1752, 0.8129], ["Ti", 0.8194, 0.5574, 0.6347], ["N", 0.3498, 0.81, 0.7763], ["O", 0.5988, 0.6681, 0.7355], ["N", 0.241, 0.7439, 0.6682], ["N", 0.181, 0.7962, 0.6176], ["Sr", 0.3508, 0.0517, 0.7988], ["O", 0.624, 0.1445, 0.9116], ["O", 0.7802, 0.6733, 0.7872], ["Ti", 0.4199, 0.7773, 0.6828], ["Sr", 0.3366, 0.1841, 0.7063], ["Ti", 0.5961, 0.5931, 0.6967], ["Sr", 0.3601, 0.002, 0.9318], ["Ti", 0.1593, 0.8449, 0.6511], ["O", 0.3353, 0.2033, 0.6142], ["Sr", 0.5002, 0.1965, 0.6464], ["O", 0.5927, 0.8426, 0.8384], ["O", 0.5778, 0.941, 0.6704], ["Ti", 0.171, 0.7346, 0.7885], ["Ti", 0.1787, 0.1603, 0.6359], ["Ti", 0.6909, 0.1561, 0.7031], ["Ti", 0.0152, 0.8185, 0.9427], ["Sr", 0.6137, 0.6659, 0.9303], ["O", 0.3304, 0.4707, 0.7945], ["O", 0.5626, 0.1071, 0.7619], ["N", 0.8374, 0.1663, 0.9593], ["O", 0.8161, 0.6848, 0.6134], ["Sr", 0.1426, 0.7684, 0.7152], ["O", 0.2217, 0.0336, 0.6619], ["O", 0.296, 0.9864, 0.7387], ["N", 0.6312, 0.3012, 0.9609], ["Sr", 0.9089, 0.6143, 0.8194], ["O", 0.7868, 0.3352, 0.7863], ["O", 0.1384, 0.454, 0.8488], ["Ti", 0.6892, 0.0278, 0.8266]]}, "structure_after_r2scan": {"lattice_angstrom": [[9.567, 5.524, 0.0], [-9.567, 5.524, 0.0], [0.0, 0.0, 48.434]], "sites_fractional": [["Ga", 0.003, 0.5008, 0.5826], ["Ga", 0.1709, 0.8291, 0.5808], ["Ga", 0.0083, 0.0018, 0.5795], ["Ga", 0.1652, 0.3284, 0.5801], ["Ga", 0.3345, 0.6657, 0.58], ["Ga", 0.3338, 0.1665, 0.5776], ["Ga", 0.5018, 0.4968, 0.5689], ["Ga", 0.6717, 0.8414, 0.5832], ["Ga", 0.5041, 0.0032, 0.5807], ["Ga", 0.6783, 0.3411, 0.5786], ["Ga", 0.8398, 0.6725, 0.5768], ["Ga", 0.8398, 0.1686, 0.5802], ["N", 0.169, 0.6617, 0.5658], ["N", 0.3372, 0.0002, 0.5666], ["N", 0.1694, 0.1681, 0.5646], ["N", 0.3332, 0.4964, 0.5658], ["N", 0.5024, 0.8344, 0.5675], ["N", 0.5063, 0.3316, 0.5646], ["N", 0.6677, 0.6708, 0.5664], ["N", 0.8385, 0.0003, 0.5669], ["N", 0.6724, 0.17, 0.5666], ["N", 0.842, 0.5065, 0.5651], ["N", 0.0077, 0.8364, 0.5655], ["N", 0.003, 0.3356, 0.5668], ["Ga", 0.1657, 0.6654, 0.5263], ["Ga", 0.3337, 0.9988, 0.5263], ["Ga", 0.1662, 0.1668, 0.5253], ["Ga", 0.3295, 0.4994, 0.525], ["Ga", 0.5003, 0.8337, 0.5269], ["Ga", 0.5007, 0.33, 0.5243], ["Ga", 0.6697, 0.6712, 0.525], ["Ga", 0.8343, 0.0003, 0.5266], ["Ga", 0.6676, 0.1666, 0.5263], ["Ga", 0.8357, 0.5007, 0.5256], ["Ga", 0.0026, 0.835, 0.5257], ["Ga", 0.9998, 0.3342, 0.5266], ["N", 0.0, 0.5, 0.5125], ["N", 0.1667, 0.8333, 0.5125], ["N", 0.0, 0.0, 0.5125], ["N", 0.1667, 0.3333, 0.5125], ["N", 0.3333, 0.6667, 0.5125], ["N", 0.3333, 0.1667, 0.5125], ["N", 0.5, 0.5, 0.5125], ["N", 0.6667, 0.8333, 0.5125], ["N", 0.5, 0.0, 0.5125], ["N", 0.6667, 0.3333, 0.5125], ["N", 0.8333, 0.6667, 0.5125], ["N", 0.8333, 0.1667, 0.5125], ["Ga", 0.0, 0.5, 0.472], ["Ga", 0.1667, 0.8333, 0.472], ["Ga", 0.0, 0.0, 0.472], ["Ga", 0.1667, 0.3333, 0.472], ["Ga", 0.3333, 0.6667, 0.472], ["Ga", 0.3333, 0.1667, 0.472], ["Ga", 0.5, 0.5, 0.472], ["Ga", 0.6667, 0.8333, 0.472], ["Ga", 0.5, 0.0, 0.472], ["Ga", 0.6667, 0.3333, 0.472], ["Ga", 0.8333, 0.6667, 0.472], ["Ga", 0.8333, 0.1667, 0.472], ["N", 0.1667, 0.6667, 0.4588], ["N", 0.3333, 1.0, 0.4588], ["N", 0.1667, 0.1667, 0.4588], ["N", 0.3333, 0.5, 0.4588], ["N", 0.5, 0.8333, 0.4588], ["N", 0.5, 0.3333, 0.4588], ["N", 0.6667, 0.6667, 0.4588], ["N", 0.8333, 1.0, 0.4588], ["N", 0.6667, 0.1667, 0.4588], ["N", 0.8333, 0.5, 0.4588], ["N", 0.0, 0.8333, 0.4588], ["N", 1.0, 0.3333, 0.4588], ["Ga", 0.1667, 0.6667, 0.4184], ["Ga", 0.3333, 1.0, 0.4184], ["Ga", 0.1667, 0.1667, 0.4184], ["Ga", 0.3333, 0.5, 0.4184], ["Ga", 0.5, 0.8333, 0.4184], ["Ga", 0.5, 0.3333, 0.4184], ["Ga", 0.6667, 0.6667, 0.4184], ["Ga", 0.8333, 1.0, 0.4184], ["Ga", 0.6667, 0.1667, 0.4184], ["Ga", 0.8333, 0.5, 0.4184], ["Ga", 0.0, 0.8333, 0.4184], ["Ga", 1.0, 0.3333, 0.4184], ["N", 0.0, 0.5, 0.4052], ["N", 0.1667, 0.8333, 0.4052], ["N", 0.0, 0.0, 0.4052], ["N", 0.1667, 0.3333, 0.4052], ["N", 0.3333, 0.6667, 0.4052], ["N", 0.3333, 0.1667, 0.4052], ["N", 0.5, 0.5, 0.4052], ["N", 0.6667, 0.8333, 0.4052], ["N", 0.5, 0.0, 0.4052], ["N", 0.6667, 0.3333, 0.4052], ["N", 0.8333, 0.6667, 0.4052], ["N", 0.8333, 0.1667, 0.4052], ["Ga", 0.0, 0.5, 0.3648], ["Ga", 0.1667, 0.8333, 0.3648], ["Ga", 0.0, 0.0, 0.3648], ["Ga", 0.1667, 0.3333, 0.3648], ["Ga", 0.3333, 0.6667, 0.3648], ["Ga", 0.3333, 0.1667, 0.3648], ["Ga", 0.5, 0.5, 0.3648], ["Ga", 0.6667, 0.8333, 0.3648], ["Ga", 0.5, 0.0, 0.3648], ["Ga", 0.6667, 0.3333, 0.3648], ["Ga", 0.8333, 0.6667, 0.3648], ["Ga", 0.8333, 0.1667, 0.3648], ["N", 0.1667, 0.6667, 0.3516], ["N", 0.3333, 1.0, 0.3516], ["N", 0.1667, 0.1667, 0.3516], ["N", 0.3333, 0.5, 0.3516], ["N", 0.5, 0.8333, 0.3516], ["N", 0.5, 0.3333, 0.3516], ["N", 0.6667, 0.6667, 0.3516], ["N", 0.8333, 1.0, 0.3516], ["N", 0.6667, 0.1667, 0.3516], ["N", 0.8333, 0.5, 0.3516], ["N", 0.0, 0.8333, 0.3516], ["N", 1.0, 0.3333, 0.3516], ["H", 0.3333, 1.0, 0.3305], ["H", 0.1667, 0.1667, 0.3305], ["H", 0.3333, 0.5, 0.3305], ["H", 0.5, 0.8333, 0.3305], ["H", 0.6667, 0.6667, 0.3305], ["H", 0.6667, 0.1667, 0.3305], ["H", 0.8333, 0.5, 0.3305], ["H", 0.0, 0.8333, 0.3305], ["H", 1.0, 0.3333, 0.3305], ["Ga", 0.9965, 0.5079, 0.9997], ["Ga", 0.165, 0.8314, 0.9992], ["Ga", 0.9984, 0.9974, 0.9984], ["Ga", 0.1679, 0.3326, 0.0114], ["Ga", 0.3241, 0.6643, 0.9972], ["Ga", 0.3307, 0.1656, 0.9999], ["Ga", 0.4925, 0.4952, 0.9978], ["Ga", 0.6648, 0.833, 0.0013], ["Ga", 0.4984, 0.9969, 0.0015], ["Ga", 0.6594, 0.3306, 0.9995], ["Ga", 0.8298, 0.6671, 0.9983], ["Ga", 0.8316, 0.1654, 0.9994], ["N", 0.1649, 0.6674, 0.0139], ["N", 0.3317, 0.9996, 0.013], ["N", 0.1633, 0.1622, 0.0141], ["N", 0.3324, 0.5041, 0.0138], ["N", 0.4936, 0.8267, 0.0128], ["N", 0.4944, 0.3316, 0.0137], ["N", 0.6617, 0.6628, 0.0123], ["N", 0.8346, 0.0012, 0.0135], ["N", 0.6668, 0.1663, 0.0137], ["N", 0.8266, 0.4994, 0.0128], ["N", 0.9975, 0.8324, 0.0129], ["N", 0.9988, 0.3353, 0.0129], ["Ga", 0.1671, 0.6673, 0.0534], ["Ga", 0.3328, 0.9995, 0.0533], ["Ga", 0.1662, 0.1623, 0.0548], ["Ga", 0.3377, 0.5051, 0.0543], ["Ga", 0.4988, 0.8321, 0.0532], ["Ga", 0.4997, 0.3334, 0.0533], ["Ga", 0.6667, 0.6658, 0.0528], ["Ga", 0.8341, 0.0004, 0.0534], ["Ga", 0.6666, 0.1671, 0.0535], ["Ga", 0.8318, 0.5004, 0.053], ["Ga", 0.9995, 0.8325, 0.053], ["Ga", 0.9961, 0.3337, 0.0543], ["N", 0.0, 0.5, 0.0668], ["N", 0.1667, 0.8333, 0.0668], ["N", 0.0, 0.0, 0.0668], ["N", 0.1667, 0.3333, 0.0668], ["N", 0.3333, 0.6667, 0.0668], ["N", 0.3333, 0.1667, 0.0668], ["N", 0.5, 0.5, 0.0668], ["N", 0.6667, 0.8333, 0.0668], ["N", 0.5, 0.0, 0.0668], ["N", 0.6667, 0.3333, 0.0668], ["N", 0.8333, 0.6667, 0.0668], ["N", 0.8333, 0.1667, 0.0668], ["Ga", 0.0, 0.5, 0.1072], ["Ga", 0.1667, 0.8333, 0.1072], ["Ga", 0.0, 0.0, 0.1072], ["Ga", 0.1667, 0.3333, 0.1072], ["Ga", 0.3333, 0.6667, 0.1072], ["Ga", 0.3333, 0.1667, 0.1072], ["Ga", 0.5, 0.5, 0.1072], ["Ga", 0.6667, 0.8333, 0.1072], ["Ga", 0.5, 0.0, 0.1072], ["Ga", 0.6667, 0.3333, 0.1072], ["Ga", 0.8333, 0.6667, 0.1072], ["Ga", 0.8333, 0.1667, 0.1072], ["N", 0.1667, 0.6667, 0.1205], ["N", 0.3333, 1.0, 0.1205], ["N", 0.1667, 0.1667, 0.1205], ["N", 0.3333, 0.5, 0.1205], ["N", 0.5, 0.8333, 0.1205], ["N", 0.5, 0.3333, 0.1205], ["N", 0.6667, 0.6667, 0.1205], ["N", 0.8333, 1.0, 0.1205], ["N", 0.6667, 0.1667, 0.1205], ["N", 0.8333, 0.5, 0.1205], ["N", 0.0, 0.8333, 0.1205], ["N", 1.0, 0.3333, 0.1205], ["Ga", 0.1667, 0.6667, 0.1609], ["Ga", 0.3333, 1.0, 0.1609], ["Ga", 0.1667, 0.1667, 0.1609], ["Ga", 0.3333, 0.5, 0.1609], ["Ga", 0.5, 0.8333, 0.1609], ["Ga", 0.5, 0.3333, 0.1609], ["Ga", 0.6667, 0.6667, 0.1609], ["Ga", 0.8333, 1.0, 0.1609], ["Ga", 0.6667, 0.1667, 0.1609], ["Ga", 0.8333, 0.5, 0.1609], ["Ga", 0.0, 0.8333, 0.1609], ["Ga", 1.0, 0.3333, 0.1609], ["N", 0.0, 0.5, 0.1741], ["N", 0.1667, 0.8333, 0.1741], ["N", 0.0, 0.0, 0.1741], ["N", 0.1667, 0.3333, 0.1741], ["N", 0.3333, 0.6667, 0.1741], ["N", 0.3333, 0.1667, 0.1741], ["N", 0.5, 0.5, 0.1741], ["N", 0.6667, 0.8333, 0.1741], ["N", 0.5, 0.0, 0.1741], ["N", 0.6667, 0.3333, 0.1741], ["N", 0.8333, 0.6667, 0.1741], ["N", 0.8333, 0.1667, 0.1741], ["Ga", 0.0, 0.5, 0.2145], ["Ga", 0.1667, 0.8333, 0.2145], ["Ga", 0.0, 0.0, 0.2145], ["Ga", 0.1667, 0.3333, 0.2145], ["Ga", 0.3333, 0.6667, 0.2145], ["Ga", 0.3333, 0.1667, 0.2145], ["Ga", 0.5, 0.5, 0.2145], ["Ga", 0.6667, 0.8333, 0.2145], ["Ga", 0.5, 0.0, 0.2145], ["Ga", 0.6667, 0.3333, 0.2145], ["Ga", 0.8333, 0.6667, 0.2145], ["Ga", 0.8333, 0.1667, 0.2145], ["N", 0.1667, 0.6667, 0.2277], ["N", 0.3333, 1.0, 0.2277], ["N", 0.1667, 0.1667, 0.2277], ["N", 0.3333, 0.5, 0.2277], ["N", 0.5, 0.8333, 0.2277], ["N", 0.5, 0.3333, 0.2277], ["N", 0.6667, 0.6667, 0.2277], ["N", 0.8333, 1.0, 0.2277], ["N", 0.6667, 0.1667, 0.2277], ["N", 0.8333, 0.5, 0.2277], ["N", 0.0, 0.8333, 0.2277], ["N", 1.0, 0.3333, 0.2277], ["H", 0.3333, 1.0, 0.2488], ["H", 0.1667, 0.1667, 0.2488], ["H", 0.3333, 0.5, 0.2488], ["H", 0.5, 0.8333, 0.2488], ["H", 0.6667, 0.6667, 0.2488], ["H", 0.6667, 0.1667, 0.2488], ["H", 0.8333, 0.5, 0.2488], ["H", 0.0, 0.8333, 0.2488], ["H", 1.0, 0.3333, 0.2488], ["Sr", 0.5472, 0.8889, 0.8863], ["Sr", 0.6569, 0.6456, 0.8529], ["O", 0.0669, 0.8001, 0.7866], ["O", 0.3459, 0.3249, 0.66], ["O", 0.4968, 0.6563, 0.888], ["N", 0.6743, 0.8548, 0.6225], ["N", 0.7579, 0.0125, 0.7904], ["N", 0.4143, 0.796, 0.7191], ["Ti", 0.3679, 0.3244, 0.8172], ["N", 0.5746, 0.0789, 0.8346], ["Sr", 0.0577, 0.2976, 0.8089], ["Ti", 0.6599, 0.1567, 0.9485], ["N", 0.9164, 0.5776, 0.7418], ["O", 0.2842, 0.6354, 0.9598], ["O", 0.5552, 0.1685, 0.6927], ["O", 0.841, 0.1606, 0.6184], ["O", 0.2024, 0.7447, 0.8294], ["O", 0.2968, 0.7924, 0.9084], ["O", 0.6976, 0.3886, 0.6152], ["Ti", 0.2908, 0.4287, 0.6801], ["O", 0.5417, 0.0325, 0.6184], ["Sr", 0.9309, 0.3246, 0.8737], ["O", 0.7791, 0.9407, 0.9116], ["O", 0.9643, 0.2527, 0.7627], ["O", 0.0386, 0.1578, 0.6628], ["O", 0.1441, 0.2942, 0.6173], ["Ti", 0.6756, 0.0101, 0.6366], ["O", 0.6913, 0.8549, 0.9639], ["O", 0.0946, 0.4985, 0.9133], ["Ti", 0.1721, 0.6647, 0.9333], ["Sr", 0.5349, 0.2796, 0.8761], ["O", 0.263, 0.3519, 0.7141], ["O", 0.7538, 0.0256, 0.7277], ["N", 0.7985, 0.2871, 0.729], ["O", 0.3104, 0.1634, 0.9619], ["O", 0.8422, 0.6842, 0.9597], ["Sr", 0.2931, 0.4301, 0.8883], ["N", 0.1607, 0.8223, 0.9604], ["Ti", 0.9598, 0.4299, 0.7524], ["Ti", 0.4858, 0.3406, 0.9425], ["N", 0.92, 0.8012, 0.8499], ["O", 0.1177, 0.9649, 0.9119], ["O", 0.9936, 0.702, 0.6625], ["O", 0.014, 0.6957, 0.9167], ["Ti", 0.7546, 0.8544, 0.7319], ["N", 0.5086, 0.2835, 0.8071], ["N", 0.9921, 0.4957, 0.6225], ["Sr", 0.5393, 0.5836, 0.6336], ["N", 0.8315, 0.2323, 0.6721], ["O", 0.6051, 0.4501, 0.9143], ["N", 0.7608, 0.3849, 0.8507], ["Sr", 0.1172, 0.7952, 0.873], ["N", 0.0062, 0.0035, 0.9585], ["Ti", 0.1815, 0.6011, 0.6388], ["Ti", 0.8353, 0.0002, 0.9461], ["O", 0.0502, 0.0119, 0.6164], ["Ti", 0.982, 0.2821, 0.6473], ["Sr", 0.3414, 0.5651, 0.7509], ["Sr", 0.8925, 0.8748, 0.6538], ["O", 0.9968, 0.5089, 0.9626], ["O", 0.1065, 0.4905, 0.7301], ["Sr", 0.0071, 0.2324, 0.7137], ["O", 0.0876, 0.2114, 0.9148], ["O", 0.3264, 0.6168, 0.617], ["O", 0.0732, 0.5188, 0.7882], ["Sr", 0.6436, 0.3822, 0.7603], ["Ti", 0.7615, 0.137, 0.765], ["N", 0.4608, 0.6096, 0.6815], ["Ti", 0.1687, 0.1252, 0.9313], ["Ti", 0.4165, 0.9185, 0.7463], ["N", 0.4571, 0.4676, 0.96], ["O", 0.5155, 0.9992, 0.9636], ["Ti", 0.9071, 0.7142, 0.7627], ["O", 0.3474, 0.226, 0.9128], ["N", 0.1427, 0.4504, 0.6646], ["Sr", 0.8269, 0.481, 0.9292], ["Sr", 0.35, 0.6291, 0.8304], ["O", 0.8664, 0.1132, 0.8452], ["Ti", 0.6664, 0.2669, 0.8211], ["Sr", 0.955, 0.9438, 0.8039], ["Sr", 0.9581, 0.0064, 0.8757], ["O", 0.7645, 0.7763, 0.6978], ["O", 0.707, 0.5262, 0.6595], ["Sr", 0.8156, 0.4598, 0.6955], ["O", 0.4275, 0.4027, 0.8517], ["N", 0.9055, 0.8762, 0.75], ["Sr", 0.0955, 0.37, 0.9516], ["O", 0.5831, 0.4335, 0.7132], ["O", 0.2002, 0.1548, 0.8163], ["Ti", 0.8439, 0.5528, 0.634], ["N", 0.3406, 0.7906, 0.7765], ["O", 0.5967, 0.6722, 0.7381], ["N", 0.2761, 0.7587, 0.6671], ["N", 0.1866, 0.7982, 0.6176], ["Sr", 0.3587, 0.025, 0.8031], ["O", 0.6154, 0.1402, 0.9125], ["O", 0.7727, 0.6182, 0.7875], ["Ti", 0.446, 0.7855, 0.683], ["Sr", 0.3468, 0.1737, 0.7062], ["Ti", 0.6012, 0.5994, 0.7039], ["Sr", 0.3575, 0.0031, 0.9311], ["Ti", 0.1782, 0.8477, 0.6515], ["O", 0.3417, 0.2006, 0.6143], ["Sr", 0.5216, 0.2207, 0.6453], ["O", 0.601, 0.8256, 0.8401], ["O", 0.6099, 0.9544, 0.6734], ["Ti", 0.1691, 0.709, 0.7923], ["Ti", 0.1858, 0.1661, 0.6363], ["Ti", 0.699, 0.1422, 0.7014], ["Ti", 0.0146, 0.8175, 0.943], ["Sr", 0.6146, 0.6685, 0.9298], ["O", 0.3394, 0.4511, 0.7971], ["O", 0.5622, 0.0852, 0.7597], ["N", 0.8343, 0.1666, 0.9592], ["O", 0.831, 0.6855, 0.6148], ["Sr", 0.1477, 0.7211, 0.7125], ["O", 0.2134, 0.0306, 0.662], ["O", 0.2855, 0.9587, 0.7348], ["N", 0.6294, 0.303, 0.9608], ["Sr", 0.9077, 0.5948, 0.8235], ["O", 0.7818, 0.3019, 0.7894], ["O", 0.1474, 0.4287, 0.8513], ["Ti", 0.6941, 0.0046, 0.8264]]}, "definitions": "The barrier for holes is the channel's valence edge less the insulator's, and that for electrons is the insulator's conduction edge less the channel's. By our own rule, the glass's valence edge passes over one filled level for every 20 anions, which in oxides usually puts it 0.2 to 0.7 eV under the highest, and with nitrogen can put it further. Its conduction edge passes over up to as many empty levels that are spread over fewer than ten atoms.", "run_times": ["r²SCAN and HSE06 on the channel's crystal (4 atoms): 11 s on 16 vCPUs (Intel Xeon).", "melt, quench and vibrations of the glass with PET-MAD, 6 runs (106 atoms): 2,241 to 2,331 s each on 4 vCPUs (AMD EPYC).", "r²SCAN relaxation of the glass in the DFT code, 6 runs (106 atoms): 180 to 660 s each on 16 vCPUs (AMD EPYC, Intel Xeon).", "levels of the glass in the DFT code, once with HSE06 and twice with dielectric-dependent PBE0, 6 runs (106 atoms): 313 to 678 s each on 16 vCPUs (AMD EPYC, Intel Xeon).", "melt and quench of the insulator on the channel with PET-MAD, 10 runs (291 atoms): 719 to 1,641 s each on 16 vCPUs (AMD EPYC, Intel Xeon).", "r²SCAN relaxation of the stack in the DFT code, 10 runs (381 atoms): 580 to 1,296 s each on 16 vCPUs (AMD EPYC, Intel Xeon)."]}